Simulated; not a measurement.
{"formula": "HfZr2Se4", "space_group": "C2/m", "property": "Bader charges", "method": {"name": "r²SCAN, with Bader's analysis of the density", "program": "our DFT code", "known_error": "In our tests on over 100 crystals, our DFT code's and VASP's mean charges of an element differed by 0.01 e in the median, and by about 0.3 e at most, in perchlorates, where our DFT code's match a calculation with all the electrons."}, "notes": ["A Bader charge is not an oxidation state: in a salt it's usually smaller, and in an alloy it also counts how the atoms share the space.", "Our own script averages the atoms' charges, and gives any maximum of the density on a bond between two like atoms of a non-metal or metalloid to those atoms.", "Electrons between the atoms, as in an electride, count as an atom's unless the density has a maximum there.", "The values leave out spin–orbit coupling."], "structure": {"cell": {"a": 14.317, "b": 3.678, "c": 6.729, "beta": 117.08}, "sites": [["Hf", "2a", 0, 0, 0], ["Zr", "4i", 0.2551, 0, 0.3051], ["Se", "4i", 0.1042, 0, 0.4405], ["Se", "4i", 0.3667, 0, 0.0309]], "relaxed_in": "r²SCAN", "starting_structure": "a calculated one from the Alexandria database"}, "values": {"mean_charges_e": {"Hf": 1.82, "Zr": 1.54, "Se": -1.22}, "mean_basin_volumes_Å3": {"Hf": 14.1, "Zr": 15.3, "Se": 28.3}}, "ground_state": {"method": "r²SCAN", "program": "our DFT code", "energy_above_hull_meV_per_atom": 74, "magnetic_order": "none"}, "run_times": {"this_property": ["Our DFT code, r²SCAN single point with Bader charges (7 atoms, 648 k-points): 16 s on 16 vCPUs (AMD EPYC)."]}}